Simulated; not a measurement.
{"material": "ZrW₂ on O-terminated diamond(111)", "family": "contacts to diamond", "design": {"semiconductor": "diamond", "face": "(111)", "contact": "ZrW2", "termination": "O"}, "name": "ZrW₂ on O-terminated diamond(111)", "semiconductor": "diamond", "semiconductor_face": "(111)", "contact": "ZrW2", "contact_structure": "relaxed from COD 1540828", "contact_space_group": "Fd-3m", "spin": "none, so any magnetic order is left out", "terminating_element": "O", "segregated_element": null, "method": "Periodic cells of alternating semiconductor and contact, each with two interfaces and its own orientation of the contact, which takes the strain. The learned potential PET-MAD chose each cell's endings and arrangement. Our DFT code then relaxed all but the semiconductor's middle in r²SCAN (PAW, 480 eV). A barrier joins r²SCAN's Fermi level to the bulk's HSE06 band edges through the electrostatic potential in that middle, with spin–orbit coupling in the valence edge. It and the interface energy are means of the cell's two interfaces. The interface energy is against the bulk semiconductor and the strained contact, whose strain energy is the learned potential's, at the chemical potentials given, which are in the middle of any range that is left free, and against the pure element for any added atoms. That with no reservoir has each cell at the potentials that favour it least, of those that the two crystals allow. A relaxation has settled once its forces are under 0.12 eV/Å and the next step promises under 0.03 eV, or once they are under 0.35 eV/Å and two steps have gained under 0.03 eV.", "check_against_measurements": {"summary": "This method failed its comparison with measurements on such contacts. Against published hole barriers of 38 contacts on bare or terminated diamond, it was 0.62 eV off (root mean square), and 0.31 eV too high on average. The difference between two contacts or terminations was 0.66 eV off, which ties with the 0.67 eV of predicting none. Compounds and interface energies are unchecked. That comparison came before terminated faces were made to keep their order, and a rerun of most of those cases was no better. The calculated gap is 5.30 eV, against a measured 5.47 (as quoted by Baumann and Nemanich, Journal of Applied Physics 83, 2072, 1998). So these values are this method's, and aren't known to be a real contact's.", "properties": {}}, "notes": ["the interface energy includes the added atoms' binding, against their own gas or crystal, so it can be negative", "every interface is clean and at 0 K; the search lets the outer 3 to 4 Å of each crystal mix, which for a reactive metal can take up most or all of the contact, as that may be only 11 Å thick", "the search is short and can miss the lowest arrangement, and the barriers have no image lowering or band bending", "the k-mesh is shifted to leave out the zone's centre, so states at a band's very edge aren't sampled; a negative barrier means that the Fermi level lies in the band, and its size is rough", "VASP supplied the band edges' small steps from the k-mesh to the true extrema, and the spin–orbit shift", "each face has one terminating atom for each of its outer atoms, and the search favoured arrangements that keep that layer on it under the contact"], "electron_barrier_eV": 3.54, "hole_barrier_eV": 1.76, "hse06_band_gap_eV": 5.3, "interface_energy_J_per_m2": -4.67, "interface_energy_with_no_reservoir_J_per_m2": -4.65, "values_are": "means over the cells", "cells_without_a_result": 0, "barrier_standard_error_eV": 0.37, "barrier_standard_error_is": "from the 0.52 eV by which such a contact's cells usually scatter", "chemical_potentials_against_the_elements_eV": {"C": 0.0, "Zr": -0.21, "W": -0.1}, "cells": [{"contact_face": "(311)", "contact_strains_percent": [-2.5, -6.7], "area_angstrom2": 43.9, "formula": "C160O16W19Zr10", "electron_barrier_eV": 3.54, "hole_barrier_eV": 1.76, "interface_energy_J_per_m2": -4.66, "k_mesh": [6, 4, 1], "largest_force_eV_per_angstrom": 0.111, "relaxation_settled": true, "thickest_mixed_layer_angstrom": 0.0, "contact_atoms": 29, "contact_atoms_over_3.6_angstrom_from_the_semiconductors": 19, "structure_from_the_learned_potential": {"lattice_angstrom": [[-5.035, 0.0, 0.0], [2.518, -8.722, 0.0], [-0.013, -1.131, 34.372]], "species": ["Zr", "W", "W", "W", "Zr", "W", "Zr", "W", "W", "W", "Zr", "O", "O", "O", "O", "O", "O", "O", "O", "C", "C", "C", "C", "C", "C", "C", "C", "C", "C", "C", "C", "C", "C", "C", "C", "C", "C", "C", "C", "C", "C", "C", "C", "C", "C", "C", "C", "C", "C", "C", "C", "C", "C", "C", "C", "C", "C", "C", "C", "C", "C", "C", "C", "C", "C", "C", "C", "C", "C", "C", "C", "C", "C", "C", "C", "C", "C", "C", "C", "C", "C", "C", "C", "C", "C", "C", "C", "C", "C", "C", "C", "C", "C", "C", "C", "C", "C", "C", "C", "C", "C", "C", "C", "C", "C", "C", "C", "C", "C", "C", "C", "C", "C", "C", "C", "C", "C", "C", "C", "C", "C", "C", "C", "C", "C", "C", "C", "C", "C", "C", "C", "C", "C", "C", "C", "C", "C", "C", "C", "C", "C", "C", "C", "C", "C", "C", "C", "C", "C", "C", "C", "C", "C", "C", "C", "C", "C", "C", "C", "C", "C", "C", "C", "C", "C", "C", "C", "C", "C", "C", "C", "C", "C", "C", "C", "C", "C", "C", "C", "O", "O", "O", "O", "O", "O", "O", "O", "Zr", "W", "W", "W", "Zr", "W", "Zr", "W", "W", "W", "Zr", "W", "Zr", "W", "W", "W", "Zr", "W"], "cartesian_positions_angstrom": [[-2.515, -2.08, -16.151], [0.001, -0.474, -15.799], [-1.257, -4.91, -15.744], [1.262, -4.91, -15.744], [0.002, -7.661, -15.546], [-0.0, -2.862, -14.79], [-2.514, -6.857, -13.57], [-3.754, -0.821, -13.404], [-1.282, -0.815, -13.407], [0.006, -5.424, -13.349], [-2.516, -3.419, -13.317], [-2.515, -8.68, -11.988], [-1.211, -6.497, -11.968], [1.216, -6.501, -11.97], [0.005, -8.72, -11.964], [-3.756, -2.221, -11.933], [-1.277, -2.216, -11.933], [0.002, -4.265, -11.854], [-2.515, -4.472, -11.773], [-1.248, -6.521, -10.554], [1.252, -6.519, -10.555], [-2.517, -0.009, -10.551], [-2.519, -8.713, -10.548], [-3.769, -2.186, -10.531], [-1.268, -2.182, -10.53], [0.003, -4.344, -10.484], [-2.516, -4.374, -10.437], [-1.256, -7.989, -10.05], [1.255, -7.988, -10.045], [0.0, -1.452, -10.036], [0.002, -5.806, -10.011], [-2.52, -1.454, -10.007], [-2.515, -5.821, -9.985], [-3.774, -3.629, -9.966], [-1.257, -3.627, -9.967], [1.26, -7.989, -8.484], [-1.257, -7.987, -8.492], [0.0, -1.451, -8.482], [-0.001, -5.813, -8.467], [-2.517, -1.447, -8.466], [-2.516, -5.83, -8.456], [-3.778, -3.619, -8.444], [-1.253, -3.629, -8.443], [-2.514, -7.273, -7.955], [0.0, -7.268, -7.965], [-3.779, -0.717, -7.965], [-1.256, -0.72, -7.969], [1.262, -5.085, -7.951], [-1.26, -5.092, -7.944], [0.0, -2.898, -7.935], [-2.512, -2.9, -7.942], [-2.52, -7.274, -6.414], [-3.776, -0.717, -6.42], [0.001, -7.272, -6.418], [0.002, -2.901, -6.402], [-1.262, -5.088, -6.409], [-1.256, -0.724, -6.422], [1.257, -5.092, -6.411], [-2.521, -2.902, -6.408], [0.003, -8.724, -5.905], [1.259, -6.545, -5.902], [-1.259, -6.544, -5.907], [2.519, -8.723, -5.903], [-3.776, -2.167, -5.901], [-2.52, -4.359, -5.899], [-0.001, -4.362, -5.901], [-1.26, -2.177, -5.9], [-2.511, -8.727, -4.367], [-0.007, -4.36, -4.368], [-1.261, -6.546, -4.368], [-2.523, -4.365, -4.364], [-3.776, -2.186, -4.367], [-1.262, -2.179, -4.367], [0.007, -8.726, -4.366], [1.264, -6.544, -4.366], [0.0, -1.458, -3.854], [1.268, -7.999, -3.853], [0.0, -5.814, -3.856], [-2.521, -1.457, -3.85], [-1.254, -7.998, -3.852], [-2.515, -5.817, -3.848], [-3.783, -3.64, -3.852], [-1.264, -3.633, -3.852], [0.0, -1.454, -2.313], [1.259, -7.995, -2.313], [0.0, -5.814, -2.313], [-2.518, -1.454, -2.313], [-1.259, -7.995, -2.313], [-2.518, -5.814, -2.313], [-3.777, -3.634, -2.313], [-1.259, -3.634, -2.313], [-3.777, -0.727, -1.799], [-2.518, -7.268, -1.799], [1.259, -5.088, -1.799], [-1.259, -0.727, -1.799], [0.0, -7.268, -1.799], [-1.259, -5.088, -1.799], [-2.518, -2.907, -1.799], [0.0, -2.907, -1.799], [-3.777, -0.727, -0.257], [-2.518, -7.268, -0.257], [1.259, -5.088, -0.257], [-1.259, -0.727, -0.257], [0.0, -7.268, -0.257], [-1.259, -5.088, -0.257], [-2.518, -2.907, -0.257], [0.0, -2.907, -0.257], [-2.518, 0.0, 0.257], [-1.259, -6.541, 0.257], [-2.518, -4.361, 0.257], [0.0, 0.0, 0.257], [1.259, -6.541, 0.257], [0.0, -4.361, 0.257], [-1.259, -2.18, 0.257], [-3.777, -2.18, 0.257], [-2.518, 0.0, 1.799], [-1.259, -6.541, 1.799], [-2.518, -4.361, 1.799], [0.0, 0.0, 1.799], [1.259, -6.541, 1.799], [0.0, -4.361, 1.799], [-1.259, -2.18, 1.799], [-3.777, -2.18, 1.799], [1.259, -7.995, 2.313], [0.0, -5.814, 2.313], [-1.259, -3.634, 2.313], [-1.259, -7.995, 2.313], [-2.518, -5.814, 2.313], [-3.777, -3.634, 2.313], [0.0, -1.454, 2.313], [-2.518, -1.454, 2.313], [1.261, -7.995, 3.849], [0.0, -5.818, 3.85], [-1.262, -3.63, 3.853], [-1.258, -7.999, 3.85], [-2.514, -5.815, 3.85], [-3.774, -3.632, 3.853], [-0.0, -1.457, 3.854], [-2.517, -1.449, 3.855], [-2.514, -7.273, 4.36], [-3.78, -0.729, 4.372], [-0.001, -7.276, 4.359], [1.26, -5.086, 4.359], [-1.256, -5.083, 4.363], [-2.517, -2.898, 4.366], [-1.255, -0.728, 4.37], [-0.0, -2.907, 4.371], [-2.514, -7.272, 5.888], [0.003, -7.279, 5.889], [1.261, -5.087, 5.89], [-1.26, -5.087, 5.895], [-2.518, -2.904, 5.903], [-3.778, -0.729, 5.915], [-1.259, -0.73, 5.913], [0.004, -2.908, 5.916], [-1.253, -6.549, 6.393], [1.26, -6.549, 6.394], [-2.519, -8.722, 6.415], [-2.517, -4.347, 6.409], [0.001, -4.363, 6.413], [-3.773, -2.181, 6.437], [-2.517, -0.008, 6.427], [-1.258, -2.184, 6.431], [-1.258, -6.548, 7.915], [1.257, -6.548, 7.918], [-2.516, -4.351, 7.938], [-0.002, -0.003, 7.955], [-0.0, -4.369, 7.954], [-2.52, 0.002, 7.982], [-3.786, -2.186, 7.996], [-1.261, -2.186, 7.994], [-2.518, -5.799, 8.386], [-0.001, -5.828, 8.434], [-1.272, -7.993, 8.475], [1.269, -7.992, 8.473], [-2.524, -1.46, 8.494], [-0.004, -1.444, 8.497], [-3.787, -3.652, 8.502], [-1.246, -3.653, 8.505], [-2.521, -5.702, 9.724], [-0.003, -5.918, 9.805], [-1.281, -7.957, 9.879], [1.276, -7.956, 9.877], [-0.001, -1.456, 9.909], [-3.823, -3.682, 9.915], [-1.216, -3.682, 9.918], [-2.521, -1.504, 9.934], [-2.526, -6.76, 11.265], [-0.004, -4.762, 11.3], [-1.245, -0.637, 11.354], [-3.804, -0.636, 11.355], [-2.524, -3.316, 11.515], [-0.01, -7.316, 12.739], [-0.006, -2.522, 13.488], [1.249, -5.268, 13.694], [-1.267, -5.268, 13.698], [-2.526, -0.983, 13.749], [-2.525, -8.102, 14.095], [-2.527, -3.312, 14.936], [-0.008, -7.235, 15.89], [-1.269, -1.293, 16.158], [-3.786, -1.294, 16.159], [-2.527, -5.655, 16.161], [-0.011, -4.075, 16.428], [-2.528, -7.999, 17.382]]}, "structure_relaxed_in_r2scan": {"lattice_angstrom": [[-5.035, 0.0, 0.0], [2.518, -8.722, 0.0], [0.003, -1.225, 34.406]], "species": ["Zr", "W", "W", "W", "Zr", "W", "Zr", "W", "W", "W", "Zr", "O", "O", "O", "O", "O", "O", "O", "O", "C", "C", "C", "C", "C", "C", "C", "C", "C", "C", "C", "C", "C", "C", "C", "C", "C", "C", "C", "C", "C", "C", "C", "C", "C", "C", "C", "C", "C", "C", "C", "C", "C", "C", "C", "C", "C", "C", "C", "C", "C", "C", "C", "C", "C", "C", "C", "C", "C", "C", "C", "C", "C", "C", "C", "C", "C", "C", "C", "C", "C", "C", "C", "C", "C", "C", "C", "C", "C", "C", "C", "C", "C", "C", "C", "C", "C", "C", "C", "C", "C", "C", "C", "C", "C", "C", "C", "C", "C", "C", "C", "C", "C", "C", "C", "C", "C", "C", "C", "C", "C", "C", "C", "C", "C", "C", "C", "C", "C", "C", "C", "C", "C", "C", "C", "C", "C", "C", "C", "C", "C", "C", "C", "C", "C", "C", "C", "C", "C", "C", "C", "C", "C", "C", "C", "C", "C", "C", "C", "C", "C", "C", "C", "C", "C", "C", "C", "C", "C", "C", "C", "C", "C", "C", "C", "C", "C", "C", "C", "C", "O", "O", "O", "O", "O", "O", "O", "O", "Zr", "W", "W", "W", "Zr", "W", "Zr", "W", "W", "W", "Zr", "W", "Zr", "W", "W", "W", "Zr", "W"], "cartesian_positions_angstrom": [[-2.52, -2.058, -16.164], [0.004, -0.465, -15.831], [-1.258, -4.882, -15.774], [1.256, -4.874, -15.774], [0.0, -7.656, -15.553], [-0.008, -2.844, -14.712], [-2.514, -6.841, -13.553], [-3.768, -0.787, -13.429], [-1.276, -0.784, -13.427], [0.003, -5.47, -13.371], [-2.526, -3.372, -13.288], [-2.52, -8.664, -12.01], [-1.206, -6.514, -11.966], [1.208, -6.514, -11.966], [-0.002, -8.724, -11.969], [-3.766, -2.224, -11.942], [-1.276, -2.225, -11.945], [0.0, -4.27, -11.886], [-2.517, -4.501, -11.79], [-1.248, -6.522, -10.564], [1.248, -6.523, -10.564], [-2.518, -0.01, -10.565], [-2.518, -8.707, -10.567], [-3.769, -2.18, -10.547], [-1.268, -2.18, -10.548], [-0.001, -4.349, -10.516], [-2.518, -4.378, -10.458], [-1.255, -7.989, -10.06], [1.256, -7.989, -10.059], [-0.001, -1.449, -10.054], [0.0, -5.806, -10.024], [-2.518, -1.453, -10.022], [-2.518, -5.822, -9.997], [-3.778, -3.628, -9.99], [-1.258, -3.628, -9.991], [1.257, -7.994, -8.496], [-1.258, -7.994, -8.497], [-0.001, -1.447, -8.492], [0.0, -5.813, -8.482], [-2.518, -1.451, -8.481], [-2.518, -5.83, -8.469], [-3.779, -3.627, -8.463], [-1.258, -3.626, -8.464], [-2.518, -7.275, -7.967], [-0.0, -7.266, -7.978], [-3.776, -0.723, -7.974], [-1.26, -0.724, -7.975], [1.259, -5.09, -7.96], [-1.259, -5.089, -7.961], [-0.001, -2.901, -7.956], [-2.518, -2.902, -7.956], [-2.518, -7.272, -6.424], [-3.776, -0.726, -6.427], [0.001, -7.27, -6.431], [-0.0, -2.902, -6.417], [-1.259, -5.088, -6.422], [-1.26, -0.722, -6.427], [1.259, -5.087, -6.423], [-2.518, -2.903, -6.42], [-0.002, -8.719, -5.912], [1.258, -6.541, -5.913], [-1.257, -6.543, -5.913], [2.518, -8.723, -5.911], [-3.775, -2.178, -5.906], [-2.518, -4.359, -5.909], [0.0, -4.361, -5.907], [-1.26, -2.176, -5.908], [-2.518, -8.721, -4.368], [0.001, -4.361, -4.366], [-1.258, -6.542, -4.37], [-2.517, -4.361, -4.369], [-3.778, -2.179, -4.366], [-1.259, -2.18, -4.367], [-0.001, -8.721, -4.368], [1.258, -6.541, -4.37], [-0.001, -1.452, -3.853], [1.257, -7.994, -3.855], [-0.0, -5.815, -3.854], [-2.518, -1.453, -3.854], [-1.259, -7.994, -3.855], [-2.518, -5.815, -3.856], [-3.776, -3.634, -3.854], [-1.259, -3.635, -3.854], [0.0, -1.454, -2.313], [1.259, -7.995, -2.313], [0.0, -5.814, -2.313], [-2.518, -1.454, -2.313], [-1.259, -7.995, -2.313], [-2.518, -5.814, -2.313], [-3.777, -3.634, -2.313], [-1.259, -3.634, -2.313], [-3.777, -0.727, -1.799], [-2.518, -7.268, -1.799], [1.259, -5.088, -1.799], [-1.259, -0.727, -1.799], [0.0, -7.268, -1.799], [-1.259, -5.088, -1.799], [-2.518, -2.907, -1.799], [0.0, -2.907, -1.799], [-3.777, -0.727, -0.257], [-2.518, -7.268, -0.257], [1.259, -5.088, -0.257], [-1.259, -0.727, -0.257], [0.0, -7.268, -0.257], [-1.259, -5.088, -0.257], [-2.518, -2.907, -0.257], [0.0, -2.907, -0.257], [-2.518, 0.0, 0.257], [-1.259, -6.541, 0.257], [-2.518, -4.361, 0.257], [0.0, 0.0, 0.257], [1.259, -6.541, 0.257], [0.0, -4.361, 0.257], [-1.259, -2.18, 0.257], [-3.777, -2.18, 0.257], [-2.518, 0.0, 1.799], [-1.259, -6.541, 1.799], [-2.518, -4.361, 1.799], [0.0, 0.0, 1.799], [1.259, -6.541, 1.799], [0.0, -4.361, 1.799], [-1.259, -2.18, 1.799], [-3.777, -2.18, 1.799], [1.259, -7.995, 2.313], [0.0, -5.814, 2.313], [-1.259, -3.634, 2.313], [-1.259, -7.995, 2.313], [-2.518, -5.814, 2.313], [-3.777, -3.634, 2.313], [0.0, -1.454, 2.313], [-2.518, -1.454, 2.313], [1.26, -7.998, 3.853], [0.001, -5.816, 3.852], [-1.258, -3.633, 3.856], [-1.259, -7.997, 3.852], [-2.518, -5.813, 3.854], [-3.776, -3.632, 3.856], [0.001, -1.455, 3.858], [-2.517, -1.451, 3.854], [-2.517, -7.27, 4.364], [-3.776, -0.728, 4.373], [0.001, -7.273, 4.365], [1.257, -5.086, 4.366], [-1.256, -5.087, 4.366], [-2.517, -2.901, 4.368], [-1.258, -0.729, 4.372], [0.0, -2.906, 4.374], [-2.518, -7.271, 5.899], [-0.0, -7.274, 5.903], [1.26, -5.084, 5.904], [-1.258, -5.084, 5.904], [-2.517, -2.901, 5.911], [-3.776, -0.73, 5.92], [-1.258, -0.729, 5.919], [-0.001, -2.906, 5.921], [-1.258, -6.546, 6.408], [1.257, -6.546, 6.408], [-2.517, -8.722, 6.425], [-2.517, -4.346, 6.413], [0.001, -4.36, 6.424], [-3.777, -2.182, 6.442], [-2.516, -0.006, 6.436], [-1.259, -2.18, 6.442], [-1.258, -6.545, 7.935], [1.256, -6.545, 7.935], [-2.518, -4.351, 7.94], [-0.0, -0.0, 7.966], [-0.0, -4.367, 7.966], [-2.518, -0.002, 7.997], [-3.778, -2.185, 8.004], [-1.254, -2.185, 8.004], [-2.519, -5.795, 8.401], [-0.0, -5.823, 8.46], [-1.266, -7.994, 8.491], [1.267, -7.993, 8.492], [-2.516, -1.464, 8.511], [0.002, -1.442, 8.51], [-3.787, -3.652, 8.507], [-1.249, -3.652, 8.507], [-2.52, -5.671, 9.734], [-0.002, -5.901, 9.83], [-1.272, -7.948, 9.886], [1.276, -7.948, 9.888], [0.001, -1.448, 9.914], [-3.829, -3.662, 9.909], [-1.212, -3.662, 9.909], [-2.516, -1.509, 9.954], [-2.511, -6.8, 11.233], [-0.004, -4.704, 11.316], [-1.242, -0.666, 11.371], [-3.786, -0.663, 11.373], [-2.522, -3.331, 11.497], [0.007, -7.327, 12.656], [-0.001, -2.516, 13.497], [1.257, -5.29, 13.718], [-1.257, -5.298, 13.719], [-2.523, -0.985, 13.775], [-2.516, -8.114, 14.108], [-2.518, -3.344, 14.98], [0.0, -7.277, 15.871], [-1.258, -1.337, 16.175], [-3.776, -1.337, 16.175], [-2.517, -5.698, 16.175], [0.002, -4.119, 16.479], [-2.516, -8.053, 17.371]]}}, {"contact_face": "(311)", "contact_strains_percent": [-2.5, -6.7], "area_angstrom2": 43.9, "formula": "C160O16W19Zr10", "electron_barrier_eV": 3.54, "hole_barrier_eV": 1.76, "interface_energy_J_per_m2": -4.68, "k_mesh": [6, 4, 1], "largest_force_eV_per_angstrom": 0.347, "relaxation_settled": true, "thickest_mixed_layer_angstrom": 0.0, "contact_atoms": 29, "contact_atoms_over_3.6_angstrom_from_the_semiconductors": 19, "structure_from_the_learned_potential": {"lattice_angstrom": [[-5.035, 0.0, 0.0], [2.518, -8.722, 0.0], [-1.267, 0.395, 34.388]], "species": ["Zr", "W", "W", "W", "Zr", "W", "Zr", "W", "W", "W", "Zr", "O", "O", "O", "O", "O", "O", "O", "O", "C", "C", "C", "C", "C", "C", "C", "C", "C", "C", "C", "C", "C", "C", "C", "C", "C", "C", "C", "C", "C", "C", "C", "C", "C", "C", "C", "C", "C", "C", "C", "C", "C", "C", "C", "C", "C", "C", "C", "C", "C", "C", "C", "C", "C", "C", "C", "C", "C", "C", "C", "C", "C", "C", "C", "C", "C", "C", "C", "C", "C", "C", "C", "C", "C", "C", "C", "C", "C", "C", "C", "C", "C", "C", "C", "C", "C", "C", "C", "C", "C", "C", "C", "C", "C", "C", "C", "C", "C", "C", "C", "C", "C", "C", "C", "C", "C", "C", "C", "C", "C", "C", "C", "C", "C", "C", "C", "C", "C", "C", "C", "C", "C", "C", "C", "C", "C", "C", "C", "C", "C", "C", "C", "C", "C", "C", "C", "C", "C", "C", "C", "C", "C", "C", "C", "C", "C", "C", "C", "C", "C", "C", "C", "C", "C", "C", "C", "C", "C", "C", "C", "C", "C", "C", "C", "C", "C", "C", "C", "C", "O", "O", "O", "O", "O", "O", "O", "O", "Zr", "W", "W", "W", "Zr", "W", "Zr", "W", "W", "W", "Zr", "W", "Zr", "W", "W", "W", "Zr", "W"], "cartesian_positions_angstrom": [[1.261, -4.46, -16.155], [-1.257, -6.063, -15.812], [-2.516, -1.628, -15.754], [0.002, -1.627, -15.753], [1.261, -7.599, -15.553], [-1.258, -3.67, -14.791], [-1.257, -8.403, -13.576], [-2.542, -5.721, -13.418], [0.024, -5.719, -13.42], [-1.258, -1.113, -13.357], [-3.775, -3.12, -13.323], [-1.256, -6.576, -12.005], [-2.467, -0.038, -11.977], [-0.049, -0.035, -11.979], [1.26, -6.541, -11.976], [-2.532, -4.328, -11.944], [0.021, -4.326, -11.941], [-1.251, -2.267, -11.859], [-3.782, -2.049, -11.787], [-2.509, -0.014, -10.563], [-0.014, -0.011, -10.567], [-1.256, -6.544, -10.56], [1.265, -6.531, -10.564], [-2.519, -4.355, -10.542], [0.008, -4.358, -10.539], [-1.256, -2.193, -10.488], [-3.776, -2.158, -10.447], [-1.262, -8.001, -10.066], [1.258, -7.992, -10.044], [-2.515, -5.811, -10.038], [0.005, -5.814, -10.039], [-1.256, -3.642, -9.996], [-3.773, -3.636, -9.992], [-2.508, -1.451, -9.97], [-0.006, -1.446, -9.972], [1.255, -7.998, -8.492], [-1.259, -8.003, -8.499], [-2.514, -5.823, -8.486], [-0.001, -5.822, -8.487], [-1.253, -3.636, -8.464], [-3.772, -3.636, -8.462], [-2.509, -1.442, -8.453], [-0.001, -1.44, -8.45], [-0.003, -7.276, -7.981], [-2.52, -7.278, -7.981], [-1.255, -5.091, -7.972], [1.259, -5.094, -7.968], [0.005, -2.902, -7.954], [-1.258, -0.722, -7.947], [-3.77, -0.722, -7.952], [-2.512, -2.905, -7.952], [-0.008, -7.265, -6.432], [-1.26, -5.094, -6.43], [0.002, -2.909, -6.42], [-2.52, -7.265, -6.428], [-1.258, -0.722, -6.412], [1.254, -5.095, -6.426], [-3.779, -0.721, -6.414], [-2.516, -2.913, -6.415], [1.252, -6.544, -5.914], [-1.264, -6.54, -5.914], [-2.519, -4.372, -5.914], [-2.519, 0.006, -5.91], [-0.004, -4.366, -5.918], [-3.775, -2.182, -5.91], [2.517, -8.716, -5.909], [-1.256, -2.183, -5.91], [-2.523, -4.358, -4.369], [1.26, -6.542, -4.367], [-1.256, -6.544, -4.369], [-0.002, -8.718, -4.366], [0.002, -4.356, -4.373], [-3.774, -2.176, -4.368], [-2.521, -8.72, -4.368], [-1.261, -2.176, -4.366], [0.001, -1.452, -3.854], [1.258, -7.993, -3.855], [0.0, -5.81, -3.861], [-2.519, -1.45, -3.852], [-1.263, -7.995, -3.856], [-2.515, -5.814, -3.86], [-3.778, -3.63, -3.855], [-1.26, -3.634, -3.858], [0.0, -1.454, -2.313], [1.259, -7.995, -2.313], [0.0, -5.814, -2.313], [-2.518, -1.454, -2.313], [-1.259, -7.995, -2.313], [-2.518, -5.814, -2.313], [-3.777, -3.634, -2.313], [-1.259, -3.634, -2.313], [-3.777, -0.727, -1.799], [-2.518, -7.268, -1.799], [1.259, -5.088, -1.799], [-1.259, -0.727, -1.799], [0.0, -7.268, -1.799], [-1.259, -5.088, -1.799], [-2.518, -2.907, -1.799], [0.0, -2.907, -1.799], [-3.777, -0.727, -0.257], [-2.518, -7.268, -0.257], [1.259, -5.088, -0.257], [-1.259, -0.727, -0.257], [0.0, -7.268, -0.257], [-1.259, -5.088, -0.257], [-2.518, -2.907, -0.257], [0.0, -2.907, -0.257], [-2.518, 0.0, 0.257], [-1.259, -6.541, 0.257], [-2.518, -4.361, 0.257], [0.0, 0.0, 0.257], [1.259, -6.541, 0.257], [0.0, -4.361, 0.257], [-1.259, -2.18, 0.257], [-3.777, -2.18, 0.257], [-2.518, 0.0, 1.799], [-1.259, -6.541, 1.799], [-2.518, -4.361, 1.799], [0.0, 0.0, 1.799], [1.259, -6.541, 1.799], [0.0, -4.361, 1.799], [-1.259, -2.18, 1.799], [-3.777, -2.18, 1.799], [1.259, -7.995, 2.313], [0.0, -5.814, 2.313], [-1.259, -3.634, 2.313], [-1.259, -7.995, 2.313], [-2.518, -5.814, 2.313], [-3.777, -3.634, 2.313], [0.0, -1.454, 2.313], [-2.518, -1.454, 2.313], [1.261, -7.983, 3.859], [0.002, -5.805, 3.861], [-1.252, -3.631, 3.851], [-1.257, -7.988, 3.859], [-2.515, -5.805, 3.868], [-3.777, -3.628, 3.852], [-0.001, -1.446, 3.851], [-2.514, -1.454, 3.851], [-2.513, -2.912, 4.358], [-1.26, -0.719, 4.362], [0.0, -7.256, 4.371], [0.002, -2.901, 4.363], [-3.773, -0.725, 4.362], [-2.514, -7.259, 4.374], [-1.254, -5.078, 4.377], [1.258, -5.077, 4.376], [-2.516, -2.916, 5.892], [-1.26, -0.722, 5.899], [-3.776, -0.723, 5.903], [-0.002, -2.903, 5.902], [-2.521, -7.259, 5.922], [-0.002, -7.262, 5.917], [-1.258, -5.079, 5.93], [1.257, -5.082, 5.931], [-3.766, -2.19, 6.396], [-1.27, -2.185, 6.397], [-0.002, 0.006, 6.41], [0.001, -8.714, 6.41], [-1.259, -6.531, 6.433], [-2.519, -4.359, 6.436], [1.253, -6.533, 6.439], [0.0, -4.348, 6.441], [-3.766, -2.18, 7.918], [-1.264, -2.182, 7.919], [0.001, 0.006, 7.945], [-0.001, -8.716, 7.944], [-1.258, -6.54, 7.992], [1.26, -6.533, 7.996], [-2.515, -4.358, 7.992], [0.002, -4.346, 8.014], [0.003, -1.472, 8.39], [-2.515, -1.44, 8.434], [-1.259, -7.998, 8.488], [1.259, -7.995, 8.482], [-2.513, -5.819, 8.511], [-0.001, -5.801, 8.506], [-1.268, -3.617, 8.513], [-3.761, -3.615, 8.511], [-0.002, -1.578, 9.729], [-2.515, -1.37, 9.801], [-1.274, -8.031, 9.892], [1.276, -8.032, 9.886], [-2.517, -5.809, 9.923], [-1.303, -3.59, 9.926], [-3.727, -3.59, 9.925], [0.005, -5.774, 9.952], [-0.003, -0.512, 11.267], [-2.519, -2.511, 11.304], [-1.286, -6.629, 11.37], [1.281, -6.635, 11.37], [-0.0, -3.952, 11.52], [-0.003, -8.682, 12.744], [-2.523, -4.755, 13.5], [-1.262, -2.007, 13.703], [-0.006, -6.294, 13.757], [-3.78, -2.006, 13.707], [-2.521, -7.898, 14.102], [-0.004, -3.964, 14.947], [-2.524, -0.04, 15.897], [1.254, -5.984, 16.165], [-0.005, -1.62, 16.168], [-1.264, -5.982, 16.166], [-2.523, -3.201, 16.44], [-2.522, -8.0, 17.392]]}, "structure_relaxed_in_r2scan": {"lattice_angstrom": [[-5.035, 0.0, 0.0], [2.518, -8.722, 0.0], [-1.264, 0.464, 34.416]], "species": ["Zr", "W", "W", "W", "Zr", "W", "Zr", "W", "W", "W", "Zr", "O", "O", "O", "O", "O", "O", "O", "O", "C", "C", "C", "C", "C", "C", "C", "C", "C", "C", "C", "C", "C", "C", "C", "C", "C", "C", "C", "C", "C", "C", "C", "C", "C", "C", "C", "C", "C", "C", "C", "C", "C", "C", "C", "C", "C", "C", "C", "C", "C", "C", "C", "C", "C", "C", "C", "C", "C", "C", "C", "C", "C", "C", "C", "C", "C", "C", "C", "C", "C", "C", "C", "C", "C", "C", "C", "C", "C", "C", "C", "C", "C", "C", "C", "C", "C", "C", "C", "C", "C", "C", "C", "C", "C", "C", "C", "C", "C", "C", "C", "C", "C", "C", "C", "C", "C", "C", "C", "C", "C", "C", "C", "C", "C", "C", "C", "C", "C", "C", "C", "C", "C", "C", "C", "C", "C", "C", "C", "C", "C", "C", "C", "C", "C", "C", "C", "C", "C", "C", "C", "C", "C", "C", "C", "C", "C", "C", "C", "C", "C", "C", "C", "C", "C", "C", "C", "C", "C", "C", "C", "C", "C", "C", "C", "C", "C", "C", "C", "C", "O", "O", "O", "O", "O", "O", "O", "O", "Zr", "W", "W", "W", "Zr", "W", "Zr", "W", "W", "W", "Zr", "W", "Zr", "W", "W", "W", "Zr", "W"], "cartesian_positions_angstrom": [[1.262, -4.465, -16.168], [-1.262, -6.058, -15.834], [-2.514, -1.649, -15.777], [0.001, -1.64, -15.776], [1.259, -7.589, -15.557], [-1.25, -3.678, -14.72], [-1.262, -8.401, -13.563], [-2.526, -5.739, -13.432], [0.017, -5.741, -13.431], [-1.261, -1.07, -13.365], [-3.766, -3.154, -13.29], [-1.256, -6.591, -12.02], [-2.467, -0.021, -11.977], [-0.054, -0.019, -11.976], [1.261, -6.54, -11.981], [-2.529, -4.312, -11.943], [0.019, -4.312, -11.946], [-1.262, -2.252, -11.869], [-3.777, -2.025, -11.788], [-2.508, -0.014, -10.574], [-0.018, -0.015, -10.572], [-1.258, -6.554, -10.571], [1.261, -6.534, -10.574], [-2.52, -4.358, -10.546], [0.008, -4.36, -10.548], [-1.257, -2.188, -10.503], [-3.776, -2.155, -10.455], [-1.262, -8.008, -10.071], [1.254, -7.996, -10.047], [-2.515, -5.819, -10.054], [0.001, -5.821, -10.056], [-1.254, -3.641, -10.016], [-3.776, -3.634, -10.005], [-2.508, -1.445, -9.98], [-0.008, -1.446, -9.979], [1.254, -7.998, -8.491], [-1.264, -8.002, -8.503], [-2.516, -5.819, -8.496], [-0.003, -5.813, -8.497], [-1.257, -3.64, -8.478], [-3.774, -3.638, -8.473], [-2.508, -1.453, -8.457], [-0.002, -1.453, -8.46], [-0.007, -7.267, -7.988], [-2.521, -7.271, -7.986], [-1.261, -5.091, -7.976], [1.26, -5.092, -7.973], [0.001, -2.914, -7.957], [-1.254, -0.726, -7.952], [-3.774, -0.726, -7.958], [-2.514, -2.914, -7.954], [-0.005, -7.274, -6.436], [-1.265, -5.096, -6.431], [-0.0, -2.902, -6.42], [-2.522, -7.275, -6.436], [-1.263, -0.718, -6.419], [1.256, -5.094, -6.428], [-3.778, -0.722, -6.42], [-2.517, -2.903, -6.418], [1.254, -6.548, -5.917], [-1.264, -6.549, -5.917], [-2.52, -4.359, -5.914], [-2.521, 0.0, -5.904], [-0.006, -4.36, -5.917], [-3.776, -2.177, -5.904], [2.516, -8.723, -5.904], [-1.26, -2.175, -5.905], [-2.524, -4.361, -4.373], [1.258, -6.538, -4.371], [-1.259, -6.54, -4.371], [-0.004, -8.717, -4.366], [-0.008, -4.36, -4.374], [-3.776, -2.181, -4.365], [-2.523, -8.717, -4.364], [-1.258, -2.18, -4.368], [0.001, -1.452, -3.855], [1.254, -7.991, -3.854], [-0.001, -5.811, -3.854], [-2.516, -1.452, -3.855], [-1.263, -7.994, -3.853], [-2.518, -5.811, -3.855], [-3.783, -3.636, -3.855], [-1.266, -3.633, -3.854], [0.0, -1.454, -2.313], [1.259, -7.995, -2.313], [0.0, -5.814, -2.313], [-2.518, -1.454, -2.313], [-1.259, -7.995, -2.313], [-2.518, -5.814, -2.313], [-3.777, -3.634, -2.313], [-1.259, -3.634, -2.313], [-3.777, -0.727, -1.799], [-2.518, -7.268, -1.799], [1.259, -5.088, -1.799], [-1.259, -0.727, -1.799], [0.0, -7.268, -1.799], [-1.259, -5.088, -1.799], [-2.518, -2.907, -1.799], [0.0, -2.907, -1.799], [-3.777, -0.727, -0.257], [-2.518, -7.268, -0.257], [1.259, -5.088, -0.257], [-1.259, -0.727, -0.257], [0.0, -7.268, -0.257], [-1.259, -5.088, -0.257], [-2.518, -2.907, -0.257], [0.0, -2.907, -0.257], [-2.518, 0.0, 0.257], [-1.259, -6.541, 0.257], [-2.518, -4.361, 0.257], [0.0, 0.0, 0.257], [1.259, -6.541, 0.257], [0.0, -4.361, 0.257], [-1.259, -2.18, 0.257], [-3.777, -2.18, 0.257], [-2.518, 0.0, 1.799], [-1.259, -6.541, 1.799], [-2.518, -4.361, 1.799], [0.0, 0.0, 1.799], [1.259, -6.541, 1.799], [0.0, -4.361, 1.799], [-1.259, -2.18, 1.799], [-3.777, -2.18, 1.799], [1.259, -7.995, 2.313], [0.0, -5.814, 2.313], [-1.259, -3.634, 2.313], [-1.259, -7.995, 2.313], [-2.518, -5.814, 2.313], [-3.777, -3.634, 2.313], [0.0, -1.454, 2.313], [-2.518, -1.454, 2.313], [1.258, -7.994, 3.855], [0.0, -5.813, 3.858], [-1.254, -3.636, 3.852], [-1.256, -7.998, 3.855], [-2.519, -5.817, 3.859], [-3.775, -3.637, 3.852], [-0.001, -1.452, 3.854], [-2.518, -1.455, 3.853], [-2.515, -2.915, 4.36], [-1.261, -0.726, 4.365], [-0.0, -7.263, 4.374], [0.004, -2.91, 4.366], [-3.776, -0.728, 4.367], [-2.515, -7.267, 4.375], [-1.259, -5.088, 4.378], [1.258, -5.087, 4.377], [-2.52, -2.917, 5.892], [-1.263, -0.732, 5.901], [-3.778, -0.731, 5.902], [-0.003, -2.915, 5.903], [-2.523, -7.271, 5.921], [-0.006, -7.26, 5.918], [-1.262, -5.084, 5.93], [1.255, -5.092, 5.928], [-3.774, -2.192, 6.401], [-1.267, -2.193, 6.405], [-0.003, -0.005, 6.42], [-0.002, -8.715, 6.415], [-1.265, -6.537, 6.44], [-2.523, -4.364, 6.443], [1.254, -6.542, 6.448], [-0.0, -4.359, 6.446], [-3.77, -2.187, 7.921], [-1.268, -2.191, 7.926], [-0.001, 0.001, 7.952], [-0.004, -8.718, 7.955], [-1.264, -6.544, 7.997], [1.26, -6.538, 8.006], [-2.518, -4.36, 7.999], [0.004, -4.359, 8.014], [-0.001, -1.479, 8.4], [-2.519, -1.449, 8.447], [-1.264, -8.002, 8.496], [1.26, -8.001, 8.492], [-2.515, -5.822, 8.521], [-0.006, -5.812, 8.517], [-1.265, -3.624, 8.516], [-3.766, -3.618, 8.516], [0.002, -1.607, 9.733], [-2.517, -1.385, 9.814], [-1.278, -8.043, 9.894], [1.274, -8.04, 9.889], [-2.52, -5.819, 9.927], [-1.308, -3.613, 9.92], [-3.724, -3.612, 9.92], [-0.001, -5.766, 9.966], [-0.009, -0.479, 11.236], [-2.515, -2.565, 11.31], [-1.276, -6.613, 11.378], [1.268, -6.616, 11.38], [0.004, -3.954, 11.508], [-0.008, -8.678, 12.665], [-2.518, -4.766, 13.503], [-1.262, -1.985, 13.723], [0.003, -6.298, 13.781], [-3.777, -1.993, 13.721], [-2.52, -7.891, 14.114], [-0.001, -3.939, 14.984], [-2.519, -0.006, 15.878], [1.256, -5.946, 16.181], [-0.002, -1.585, 16.181], [-1.262, -5.946, 16.181], [-2.521, -3.164, 16.484], [-2.521, -7.952, 17.378]]}}], "run_times": ["structure search with the learned potential PET-MAD, 4 runs (93 to 205 atoms): 582 to 1,364 s each on 16 vCPUs (AMD EPYC, Intel Xeon).", "r²SCAN relaxation in our DFT code, 2 runs (205 atoms): 587 to 886 s each on 16 vCPUs (Intel Xeon).", "r²SCAN single point in our DFT code, 2 runs (205 atoms): 603 to 771 s each on 16 vCPUs (Intel Xeon)."]}